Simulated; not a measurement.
{"formula": "Sr2NiAgN", "space_group": "P4/mmm", "property": "magnetic ground state among collinear orders", "method": {"name": "r²SCAN", "program": "dft", "known_error": "On metals of V to Ni other than oxides and halides in our tests, it told rightly whether a magnet has a net moment or is an antiferromagnet in 82 of 96, made strong magnets' net moments 14% too large on average, and gave moments to 13 of 22 that have no magnetic order. Its competing phases and elements may have used any of our builds. Put on one zero, their energies agreed within 0.13 meV per atom in nine of ten, but about one magnetic run in fifty ended in another state."}, "notes": ["The moments are spins alone, and a site's is that within a sphere whose radius is about 0.4 of its atom's shortest bond.", "Moments that are too large can reverse the polarisation's sign, as they do in iron.", "In our tests r²SCAN made most magnetic metals' net moments too large, a few by over half. A weak moment can be several times too large, and even a large one may not be real."], "caution": "Some of these results are doubtful; see the notes after them.", "values": {"magnetic_order": "ferromagnetic", "kind_of_order_is_decided_in_this_method": false, "net_moment_μB_per_formula_unit": 0.37, "magnetisation_T": 0.041, "site_moments_μB": {"Ni": 0.39, "N": 0.14}, "spin_polarisation_at_fermi_level_percent": -1, "list_of_orders": [{"order": "spins opposed in all of the Ni–Ni pairs at 5.41 Å", "energy_meV_per_magnetic_atom": -1.9}, {"order": "parallel spins", "energy_meV_per_magnetic_atom": 0}, {"order": "spins opposed in half of the Ni–Ni pairs at 5.41 Å", "energy_meV_per_magnetic_atom": 1.0}, {"order": "no moments", "energy_meV_per_magnetic_atom": 2.9}]}, "structure": {"cell": {"a": 5.411, "c": 3.602}, "sites": [["Sr", "2e", 0, 0.5, 0.5], ["Ni", "1a", 0, 0, 0], ["Ag", "1c", 0.5, 0.5, 0], ["N", "1b", 0, 0, 0.5]], "relaxed_in": "r²SCAN", "starting_structure": "a calculated one from the Alexandria database"}, "ground_state": {"method": "r²SCAN", "program": "dft", "energy_above_hull_meV_per_atom": 47}, "notes_on_the_results": {"notes": ["By their coarse meshes of k-points, the list's energies can be several meV off.", "The polarisation is averaged over about 0.1 eV, and is negative since it favours the minority spin.", "The magnetic order is undecided, since the lowest states are too close to rank with confidence. One of them has opposed spins and no net moment, and the values are for another. The pairs that N bridges at over 140° are Ni–N–Ni at 3.60 Å (180°). DFT often gives a metal weak moments that the real one lacks, so this one's may not be real.", "This is the lowest state found from nine collinear starts. The list's distances and energies, per Ni, are from rougher runs with fewer k-points, on the structure relaxed from parallel spins. With the two compared states relaxed and with the full k-points, the best other state lies 1.7 meV per Ni higher."]}}